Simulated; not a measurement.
{"formula": "Ca5SnSe6", "space_group": "C2/m", "property": "lattice thermal conductivity", "of": {"temperature_K": 300}, "method": {"name": "the phonons' Boltzmann equation with three-phonon, four-phonon and isotope scattering, and wave-like tunnelling between branches, on forces from r²SCAN+rVV10", "program": "The DFT code, phono3py 4.13 and FourPhonon 1.3, with our own scripts for the force constants", "known_error": "In our test of r²SCAN near 300 K on 44 crystals that are bonded in three dimensions, it lay typically 13% above single crystals' measured values and 50% above polycrystals', and one in ten was off by a factor of 2."}, "notes": ["The crystal is taken as perfectly ordered, and any mixing of its elements on one kind of site, as in a solid solution, would usually lower the conductivity, and greatly if their masses differ widely.", "The conductivity is a mean over directions, for the perfect lattice as it is at 0 K, whether or not that survives to this temperature.", "The force constants were fitted to the forces in 118 randomly displaced supercells, with Born charges found by perturbation theory with r²SCAN.", "The strongest bonds set the cubic forces' share, which says little of a loosely held atom.", "The carriers' medians are weighted by the heat that each mode carries, and that of the free path needn't be the product of the other two. These medians follow whichever modes still carry the heat, so more scattering can raise them.", "Branches are counted from the lowest at each wavevector.", "The phonons' mesh has 810 wavevectors, and a listed mode's share of the heat is that of all its equivalent wavevectors together. The modes nearest Γ also stand for the longer waves that the mesh misses, so their shares, and those of the lowest frequencies, depend on the mesh.", "Tunnelling between branches is in the conductivity, and is left out of the shares of the heat and of the medians.", "This cell is nearly made up of copies of a smaller one, whose branches it folds together, so tunnelling's share isn't settled. In our test, on structures that a learned potential relaxed and with its forces, practically pure MgO, Si and AlN in cells of 16 to 64 atoms got 11 to 25% less conductivity than in their own cells, and up to 22% of it counted as tunnelling, against under 1%.", "An element's sites are numbered in the order in which the structure lists them.", "Wavevectors q are in the reciprocal axes of the conventional cell. After ≡ comes the shortest equivalent one.", "The values leave out spin–orbit coupling.", "The remaining notes are on the crystal's structure and ground state.", "The gap in r²SCAN+rVV10 is typically 20 to 30% too narrow, by our tests."], "structure": {"cell": {"a": 7.272, "b": 12.596, "c": 7.268, "beta": 109.49}, "sites": [["Ca", "2a", 0, 0, 0], ["Ca", "4g", 0, 0.3353, 0], ["Ca", "4h", 0, 0.1672, 0.5], ["Sn", "2d", 0, 0.5, 0.5], ["Se", "4i", 0.2464, 0, 0.7521], ["Se", "8j", 0.2471, 0.1687, 0.2476]], "relaxed_in": "r²SCAN+rVV10", "starting_structure": "a calculated one from the Alexandria database"}, "values": {"conductivity_W_per_m_K": 4.5, "conductivity_by_axis_W_per_m_K": {"a": 4.6, "b": 4.4, "c": 4.6}, "principal_conductivities_W_per_m_K": [4.3, 4.4, 4.8], "isotopically_pure_conductivity_W_per_m_K": 4.6, "conductivity_in_100_nm_grains_W_per_m_K": 2.9, "conductivity_by_axis_within_one_100_nm_grain_W_per_m_K": {"a": 3.1, "b": 2.7, "c": 3.1}, "frequency_below_which_heat_is_carried_in_100_nm_grains_cm-1": {"50%": 67, "90%": 140}, "percent_of_heat_by_the_lowest_three_branches_in_100_nm_grains": 53, "lattice_thermal_diffusivity_mm2_per_s": 3.0, "isochoric_heat_capacity_MJ_per_m3_K": 1.52, "heat_carriers": {"median_free_path_nm": 46, "median_speed_km_per_s": 2.3, "median_lifetime_ps": 16, "percent_of_heat_capacity_that_carries_half_the_heat": 1.2}, "frequency_below_which_heat_is_carried_cm-1": {"50%": 48, "90%": 132}, "percent_of_heat_by_frequency_cm-1": {"0 to 20": 14, "20 to 40": 26, "40 to 60": 23, "60 to 80": 6, "80 to 100": 6, "100 to 120": 9, "120 to 140": 9, "140 to 160": 2, "over 160": 5}, "percent_of_heat_by_branch": {"1": 41, "2": 15, "3": 13, "4": 1, "5": 1, "6": 1, "7 to 36": 29}, "modes_that_carry_the_most_heat": [{"branch": 1, "at": "q = (0, 1/5, 0)", "equivalent_wavevectors": 2, "frequency_cm-1": 13, "speed_km_per_s": 2.4, "lifetime_ps": 440, "percent_of_heat": 3.7}, {"branch": 1, "at": "q = (1/9, 0, −1/9)", "equivalent_wavevectors": 2, "frequency_cm-1": 15, "speed_km_per_s": 2.3, "lifetime_ps": 320, "percent_of_heat": 2.5}, {"branch": 1, "at": "q = (0, 1/5, 1/9)", "equivalent_wavevectors": 4, "frequency_cm-1": 19, "speed_km_per_s": 2.5, "lifetime_ps": 160, "percent_of_heat": 2.3}, {"branch": 2, "at": "q = (1/9, 0, −1/9)", "equivalent_wavevectors": 2, "frequency_cm-1": 15, "speed_km_per_s": 2.4, "lifetime_ps": 260, "percent_of_heat": 2.2}, {"branch": 1, "at": "q = (1/9, 1/5, 0)", "equivalent_wavevectors": 4, "frequency_cm-1": 19, "speed_km_per_s": 2.5, "lifetime_ps": 140, "percent_of_heat": 2.1}, {"branch": 1, "at": "q = (1/9, 1/5, 1/9)", "equivalent_wavevectors": 4, "frequency_cm-1": 24, "speed_km_per_s": 2.3, "lifetime_ps": 160, "percent_of_heat": 1.7}, {"branch": 3, "at": "q = (0, 0, 1/9)", "equivalent_wavevectors": 2, "frequency_cm-1": 24, "speed_km_per_s": 4.5, "lifetime_ps": 55, "percent_of_heat": 1.5}, {"branch": 3, "at": "q = (1/9, 0, 0)", "equivalent_wavevectors": 2, "frequency_cm-1": 24, "speed_km_per_s": 4.5, "lifetime_ps": 52, "percent_of_heat": 1.5}], "heat_capacity_weighted_anharmonic_linewidth_percent_of_frequency": 1.4, "cubic_forces_at_classical_thermal_displacements_percent_of_harmonic": 19, "four_phonon_percent_of_heat_carrying_phonons_scattering": 12, "tunnelling_percent_of_conductivity": null}, "ground_state": {"method": "r²SCAN+rVV10", "program": "dft", "energy_above_hull_meV_per_atom": 26, "magnetic_order": "none"}, "notes_on_the_results": {"notes": ["The direction of the lowest principal value lies 34° from the normal to b and c.", "The conductivity would be 15% higher without four-phonon scattering, and unchanged in the relaxation-time approximation.", "Our own correction for the longest sound waves, which phono3py's mesh samples poorly, gives 10% of the conductivity.", "The grains' walls are taken to scatter every phonon. The conductivity in grains includes 0.32 W/(m K) of tunnelling, which was calculated again with the walls' scattering added to the modes' widths. The values by axis within one grain include tunnelling.", "Tunnelling isn't calculated again for the mean values without four-phonon scattering and with one isotope of each element, but is held at 0.31 W/(m K).", "By the fitted force constants, the lowest optical mode at Γ is 79 cm⁻¹, with 78% of its kinetic energy on Sn, 12% on Se and 11% on Ca; and the lowest mode of the waves that double the cell, at the zone-boundary point q = (1, 0, 0) ≡ (0, 1, 0), is 59 cm⁻¹, with 47% of its kinetic energy on Se (35% on Se1 and 12% on Se2), 40% on Sn and 13% on Ca. A mode can be low because its atoms are heavy, so these shares needn't show which atom is held most loosely.", "A separate calculation of its harmonic spectrum, by frozen waves, found no imaginary mode at its own wavevectors."]}, "run_times": {"this_property": ["Drawing of randomly displaced supercells: 2 s on 4 vCPUs (AMD EPYC).", "r²SCAN+rVV10 single point, 122 runs: from 8 s (36 atoms, 2×2×2 k-mesh) to 40 s (60 atoms, 12 k-points) on 16 vCPUs, summing to 36 min.", "r²SCAN DFPT permittivity and Born charges with their ground state (12 atoms, 60 k-points, further k-points of its own for the field's response): 27 s on 16 vCPUs (AMD EPYC).", "phono3py and FourPhonon, phonon Boltzmann transport with three-phonon scattering and randomly sampled four-phonon processes, after a fit of force constants to given forces (12 atoms, 810 three-phonon q-points): 6.2 min on 16 vCPUs (AMD EPYC).", "Together these used 11 vCPU-hours."]}}